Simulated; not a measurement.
{"title": "On fluorinated monoclinic HfO₂(-111), with 18.3 F per nm², Al(C₂H₅)₃ hands one C₂H₅ to one Hf atom, and leaves with one of the surface's halogen atoms", "sort": "barrier of a ligand exchange", "process": "A model of a step in thermal atomic layer etching. Materials and reagents are varied systematically, so this pair needn't be a known or workable etch.", "equation": "F* + Al(C₂H₅)₃ → C₂H₅* + AlF(C₂H₅)₂", "notation": "A star marks what is bound to the surface. Each gas is the one written molecule, though some would condense or form dimers, as those of Al and Ga do strongly.", "surface": "fluorinated monoclinic HfO₂(-111), with 18.3 F per nm². The reacting atom is one of the top Hf atoms, chosen for its bonds to F. It starts with 5 F and 3 O as neighbours, of which 1 F is terminal. Only paths that hand the ligand to that atom were searched.", "series": [{"series": "On fluorides and fluorinated surfaces, Al(C₂H₅)₃ hands one C₂H₅ to a metal atom, and leaves with one of the surface's halogen atoms", "what_changes": "the surface", "here": "fluorinated monoclinic HfO₂(-111), with 18.3 F per nm²"}, {"series": "On fluorinated monoclinic HfO₂(-111), with 18.3 F per nm², AlL₃ hands one L to one Hf atom, and leaves with one of the surface's halogen atoms", "what_changes": "the ligand L", "here": "C₂H₅"}], "method": {"slab": "The slab was cut from the bulk crystal, with 3 trilayers, of which the lowest is held. Some of the top layer's O were each exchanged for two F, at places that were sought with the learned potential PET-MAD and ranked in r²SCAN+rVV10. That layer is an oxyfluoride, with about a quarter of the F below the surface. Its back has the same ending, which is held too. For this record DFT relaxed all but the 48 held atoms of the slab's 132 (Hf₃₆O₄₈F₄₈), in a periodic cell of 11.87 by 12.09 Å at 114° (1.31 nm²) that is 30 Å high.", "dft": "Plane-wave PAW DFT, with a cutoff of 570 eV (around which the plane waves fade out), the Γ point alone, Gaussian smearing of 0.02 eV and a dipole correction. Each gas is one molecule in a box, at the same cutoff. Structures were converged on r²SCAN+rVV10's own forces, to 0.03 eV/Å unless a doubt says otherwise, by our optimiser, in which a learned potential only chooses the next point. Each energy is then a single point with a search for lower electronic states, magnetic ones included. The values in HSE06-D3(BJ), rev-vdW-DF2 and RPBE are such single points on r²SCAN+rVV10's structures, and not those methods' own minima or saddles. RPBE has no dispersion term, so can put a state that dispersion binds, as it does a large adsorbed molecule, far too high.", "search": "Paths were searched with the potential PET-MAD (PET-MAD-S 1.6, learned from r²SCAN without spin), with D3(BJ) added. From 45 choices of reacting atoms it relaxed 224 poses with the bonds half made, tried to climb from 44 of them to saddles, and drove the bonds from 52 other starts, and found 20 paths, repeats included. The choices were of these sorts: Al goes to a terminal F of the same Hf atom; Al goes to a terminal F that isn't bonded to that Hf atom; Al goes to a bridging F of the same Hf atom; Al goes to a bridging F that isn't bonded to that Hf atom. 4 of the lowest paths were then tried in DFT. The record gives one that runs downhill from the gas if there is one, and otherwise the lowest, preferring those without side reactions. Each saddle has a negative curvature in DFT, and was followed down on both sides. A lower path, or another reaction altogether, may exist. Any barrier between the gas and the path's start wasn't searched for in DFT. Where a path's products lie above its saddle, it was ranked mostly by their energy in the potential. The potential also searched for deeper bound states, from about 30 starts in which the ligand had already passed. DFT relaxed the adsorbed complex from a given start, which came from the matching slab of Zr.", "zero_point_terms": "They are harmonic, from the vibrations of 16 atoms at and around the reacting bonds, with all the others held. None is given for a value whose free molecule isn't wholly among those atoms.", "warnings": "The optimiser's points go through the program's interface for dynamics, which can warn of a trajectory's energy whenever the search jumps to an unrelated structure. A real change of electronic state at a given structure shows against its single point, and is then listed as a doubt."}, "known_errors": ["This sort missed our check against the temperatures at which chlorosilanes begin to exchange Cl for F on fluoride powders, which tests only an order. Over 14 cases, the path's highest point over the free reagent in r²SCAN+rVV10 put 16 of 22 like pairs (73%) in the measured order, where the mark was 75% and chance gives 50%. No other reagent or sort of surface was tested. Si(CH₃)₄, which doesn't react, lay above SiCl₄ on 5 of the 5 fluorides that have both values, where the mark was 5 of 6. No single step's measured barrier was found.", "A search with twice the effort and another seed led DFT to a highest saddle or a product over 0.1 eV lower in 8 of 28 repeated cases (by up to 1.19 eV), and to another sort of outcome in 3. On bare oxides alone, it found a lower one in 4 of 7. A finer k-mesh changed 14 cases' energies by 0.003 eV on average (0.4% of their mean size), and by at most 0.01.", "Molecules and crystals passed our check of the changes between like cases, against measured or tabulated enthalpies, which include the vibrations that these energies lack. r²SCAN+rVV10's mean errors, with their shares of the enthalpies' mean size, were 0.17 eV (5%) for 19 sublimations of halides, 0.10 eV (9%) for 13 gaseous dimers and adducts, 0.31 eV (33%) for 9 gas reactions that each exchange two to four F for Cl (half of it from InF₃ alone) and 0.33 eV (35%) for 4 reactions that form gaseous acetylacetonates. In the first two groups its values mostly lie above the enthalpies. On r²SCAN+rVV10's structures the four shares were 4, 8, 50 and 52% in HSE06-D3(BJ); 11, 10, 39 and 46% in rev-vdW-DF2; 43, 42, 41 and 53% in RPBE; 4, 5, 35 and 24% in ωB97M-V.", "Energies are electronic ones, extrapolated to no smearing, with no zero-point, thermal or entropy terms and no spin–orbit coupling. They hold for this slab and coverage, and the slab's size wasn't varied for this case."], "doubts": ["Some of these results are doubtful; see the notes after them."], "reacting_bonds": {"site_and_mechanism": "Al goes to a terminal F of the same Hf atom", "bonds_to_form": ["C148–Hf112", "Al133–F131"], "bonds_to_break": ["Al133–C148"], "bonds_free_to_break_or_stay": ["F131–Hf112"]}, "outcome": "One saddle was found on the path. This path's largest rise is from the path's end to the products apart. Off this path, a larger rise is the leaving molecule's desorption (with any later settling of the surface), after the exchange, from the most strongly bound state that a separate search found.", "values": [{"quantity": "barrier", "definition": "The energy of the saddle less that of the adsorbed complex. The path itself starts 0.19 eV above the latter, and no barrier between those two was calculated. Each method takes its own largest such value, among the sound states that it calculated, so in RPBE it's from the path's start to the saddle.", "eV": {"r²SCAN+rVV10": 0.66, "HSE06-D3(BJ)": 0.65, "rev-vdW-DF2": 0.51, "RPBE": 0.78}, "agreement": "The slab's 3 methods with dispersion span 0.15 eV, or 23% of r²SCAN+rVV10's value.", "zero_point_term_to_add_eV": {"r²SCAN+rVV10": -0.02}}, {"quantity": "saddle's energy from the gas", "definition": "The energy of the saddle less that of the reactants apart. It's negative where the saddle lies below the gas's level.", "eV": {"r²SCAN+rVV10": -0.52, "HSE06-D3(BJ)": -0.6, "rev-vdW-DF2": -0.28, "RPBE": 1.07}, "agreement": "The slab's 3 methods with dispersion agree on the sign, and span 0.32 eV, or 62% of r²SCAN+rVV10's value. RPBE, without dispersion, has the opposite sign to r²SCAN+rVV10."}, {"quantity": "reverse barrier", "definition": "The energy of the saddle less that of the path's end.", "eV": {"r²SCAN+rVV10": 0.96, "HSE06-D3(BJ)": 1.2, "rev-vdW-DF2": 1.17, "RPBE": 2.18}, "agreement": "The slab's 3 methods with dispersion span 0.24 eV, or 25% of r²SCAN+rVV10's value.", "zero_point_term_to_add_eV": {"r²SCAN+rVV10": 0.01}}, {"quantity": "largest rise", "definition": "Each method's own largest rise from one state to a later one, between the reactants and the products, among the path's states that it calculated. In r²SCAN+rVV10 it's from the path's end to the products apart.", "eV": {"r²SCAN+rVV10": 1.63, "HSE06-D3(BJ)": 1.87, "rev-vdW-DF2": 1.61, "RPBE": 1.51}, "agreement": "The slab's 3 methods with dispersion span 0.26 eV, or 16% of r²SCAN+rVV10's value."}, {"quantity": "adsorption energy", "definition": "The energy of the adsorbed complex less that of the reactants apart. It's negative where the gas binds. That state is a chemically bound adduct, with Al133–F126 formed.", "eV": {"r²SCAN+rVV10": -1.17, "HSE06-D3(BJ)": -1.25, "rev-vdW-DF2": -0.79, "RPBE": 0.87}, "agreement": "The slab's 3 methods with dispersion agree on the sign, and span 0.46 eV, or 39% of r²SCAN+rVV10's value. RPBE, without dispersion, has the opposite sign to r²SCAN+rVV10."}, {"quantity": "reaction energy", "definition": "The energy of the products apart less that of the reactants apart. It's negative where the step releases energy. The surface after was relaxed from this path's end, and may not be in its lowest form.", "eV": {"r²SCAN+rVV10": 0.15, "HSE06-D3(BJ)": 0.06, "rev-vdW-DF2": 0.16, "RPBE": 0.4}, "agreement": "The slab's 3 methods with dispersion agree on the sign, and span 0.10 eV, or 67% of r²SCAN+rVV10's value. RPBE, without dispersion, has the same sign as r²SCAN+rVV10."}, {"quantity": "reaction energy before anything leaves", "definition": "The energy of the path's end less that of the reactants apart.", "eV": {"r²SCAN+rVV10": -1.48, "HSE06-D3(BJ)": -1.8, "rev-vdW-DF2": -1.45, "RPBE": -1.11}, "agreement": "The slab's 3 methods with dispersion agree on the sign, and span 0.35 eV, or 24% of r²SCAN+rVV10's value. RPBE, without dispersion, has the same sign as r²SCAN+rVV10."}, {"quantity": "desorption energy of what leaves", "definition": "The energy of the products apart less that of the path's end. It includes the surface's relaxation afterwards, and no barrier to it was searched for.", "eV": {"r²SCAN+rVV10": 1.63, "HSE06-D3(BJ)": 1.87, "rev-vdW-DF2": 1.61, "RPBE": 1.51}, "agreement": "The slab's 3 methods with dispersion agree on the sign, and span 0.26 eV, or 16% of r²SCAN+rVV10's value. RPBE, without dispersion, has the same sign as r²SCAN+rVV10."}, {"quantity": "energy of the deepest bound state that a separate search found", "definition": "From the reactants apart. The potential proposed it, and DFT relaxed it. The way into it wasn't calculated. In it the exchange is done, and the molecule that is to leave is still adsorbed. It has the bonds Hf105–F131 2.11, Hf112–C148 2.20, F128–Al133 1.85, F131–Al133 1.82, Al133–C134 1.94 and Al133–C141 1.94 Å.", "eV": {"r²SCAN+rVV10": -2.05, "HSE06-D3(BJ)": -2.17, "rev-vdW-DF2": -1.63, "RPBE": -0.09}, "agreement": "The slab's 3 methods with dispersion agree on the sign, and span 0.54 eV, or 26% of r²SCAN+rVV10's value. RPBE, without dispersion, has the same sign as r²SCAN+rVV10."}, {"quantity": "rise from that state", "definition": "The energy of the leaving gas and the surface after the step, less that state's. It is the leaving molecule's desorption (with any later settling of the surface), after the exchange, from the most strongly bound state that a separate search found. It matters only if the molecule reaches that state. The other values count from the path's own states.", "eV": {"r²SCAN+rVV10": 2.2, "HSE06-D3(BJ)": 2.23, "rev-vdW-DF2": 1.78, "RPBE": 0.49}, "agreement": "The slab's 3 methods with dispersion span 0.45 eV, or 20% of r²SCAN+rVV10's value."}], "notes": ["The bond Al133–F131 is already made at the path's start, so the reagent is chemically bound there, and any barrier to that bond's forming is unknown.", "No rate is given, since the barrier or the vibrations that were calculated don't support one."], "states": {"about": "All of these are r²SCAN+rVV10's, unless a key names another method. An atom's number is its place in the cell, and a bonded neighbour is any atom within about 1.3 times the sum of the covalent radii, which at a saddle can be a mere contact. Energies count from the surface before the step, with any arriving gas far away. An imaginary wavenumber is from DFT's curvature along a direction that the optimiser's model gave, so its size is a lower limit. Stiff vibrations are the harmonic ones above 1300 cm⁻¹, of the atoms around the reacting bonds alone. A slab's gap and edges are those of the whole thin slab at its k-points, surface states and underside included, so they aren't the material's own. Where a molecule has no bound empty level, its LUMO is a state of its box. The dipole is the whole cell's, and is positive where its positive end is on top.", "in_order": [{"state": "the surface before the step", "is": "a minimum", "lengths_Å": {"F131–Hf112": 1.89}, "bonded_neighbours_Å": {"Hf112": "F131 1.89, F102 2.18, F119 2.21, F122 2.32, F116 2.42, O109 2.02, O89 2.15, O86 2.17", "F131": "Hf112 1.89"}, "bader_charges_e": {"Hf112": 2.82, "F131": -0.67}, "gap_eV": {"r²SCAN+rVV10": 5.26, "HSE06-D3(BJ)": 6.45}, "band_edges_from_the_vacuum_eV": {"r²SCAN+rVV10": {"highest_filled": -9.73, "lowest_empty": -4.48}, "HSE06-D3(BJ)": {"highest_filled": -10.62, "lowest_empty": -4.17}}, "dipole_e_Å": 0.02}, {"state": "the arriving gas", "is": "a molecule of AlC₆H₁₅", "lengths_Å": {"Al133–C148": 1.96}, "bonded_neighbours_Å": {"Al133": "C148 1.96, C134 1.96, C141 1.96", "C148": "H151 1.10, H150 1.10, C149 1.53, Al133 1.96"}, "bader_charges_e": {"Al133": 2.32, "C148": -0.7}, "homo_lumo_gap_eV": {"r²SCAN+rVV10": 5.06, "HSE06-D3(BJ)": 5.73}}, {"state": "the adsorbed complex", "is": "a minimum off the path, the lowest that was found with the gas whole, which may lie at another site", "energy_eV": -1.17, "lengths_Å": {"Al133–C148": 1.95, "Al133–F126": 1.85, "C141–Hf112": 2.34}, "bonded_neighbours_Å": {"Hf112": "F131 2.11, F122 2.19, F102 2.24, F119 2.28, O109 2.12, O86 2.15, O89 2.19, C141 2.34", "F126": "Al133 1.85, Hf105 2.09", "Al133": "F126 1.85, C148 1.95, C134 1.96, C141 2.29", "C141": "H144 1.10, H143 1.10, C142 1.53, Al133 2.29, Hf112 2.34", "C148": "H151 1.09, H150 1.10, C149 1.54, Al133 1.95"}, "bader_charges_e": {"Hf112": 2.73, "F126": -0.84, "Al133": 2.39, "C141": -0.59, "C148": -0.7, "sum over the atoms from the gas": 0.35}, "gap_eV": {"r²SCAN+rVV10": 2.32, "HSE06-D3(BJ)": 3.28}, "dipole_e_Å": 0.51, "other_bonds_since_the_reactants": "Hf104–F127, Hf104–F131, Hf112–C141 and F126–Al133 formed, and Hf108–F126 parted"}, {"state": "the path's start", "is": "a minimum", "energy_eV": -0.98, "lengths_Å": {"C148–Hf112": 3.77, "Al133–F131": 1.98, "Al133–C148": 1.99, "F131–Hf112": 1.96}, "bonded_neighbours_Å": {"Hf112": "F131 1.96, F102 2.18, F119 2.19, F122 2.28, F116 2.43, O109 2.00, O89 2.10, O86 2.12", "F131": "Hf112 1.96, Al133 1.98", "Al133": "C141 1.97, C134 1.98, C148 1.99, F131 1.98", "C148": "H151 1.10, H150 1.10, C149 1.54, Al133 1.99"}, "bader_charges_e": {"Hf112": 2.84, "F131": -0.78, "Al133": 2.39, "C148": -0.65, "sum over the atoms from the gas": 0.07}, "gap_eV": {"r²SCAN+rVV10": 0.94, "HSE06-D3(BJ)": 1.83}, "dipole_e_Å": -0.25}, {"state": "the saddle", "is": "a saddle", "energy_eV": -0.52, "lengths_Å": {"C148–Hf112": 2.35, "Al133–F131": 1.77, "Al133–C148": 2.47, "F131–Hf112": 2.11}, "angles_deg": {"Al133–C148–Hf112": 89, "F131–Hf112–C148": 71, "C148–Al133–F131": 73, "Hf112–F131–Al133": 120}, "imaginary_wavenumber_per_cm": 76, "bonded_neighbours_Å": {"Hf112": "O109 2.03, O86 2.38, O89 2.39, F131 2.11, F119 2.13, F122 2.21, F102 2.31, F116 2.41, C148 2.35", "F131": "Al133 1.77, Hf112 2.11", "Al133": "F131 1.77, C141 1.94, C134 1.95, C148 2.47, C149 2.55", "C148": "H151 1.09, H150 1.10, C149 1.55, Hf112 2.35, Al133 2.47"}, "bader_charges_e": {"Hf112": 2.71, "F131": -0.84, "Al133": 2.41, "C148": -0.46}, "gap_eV": {"r²SCAN+rVV10": 2.72, "HSE06-D3(BJ)": 3.66}, "dipole_e_Å": 0.66, "other_bonds_since_the_reactants": "Hf107–F124 parted"}, {"state": "the path's end", "is": "a minimum", "energy_eV": -1.48, "lengths_Å": {"C148–Hf112": 2.13, "Al133–F131": 1.85, "Al133–C148": 4.55, "F131–Hf112": 2.02}, "bonded_neighbours_Å": {"Hf112": "F131 2.02, F122 2.02, F119 2.05, O109 2.04, C148 2.13", "F131": "Al133 1.85, Hf112 2.02", "Al133": "F126 1.82, F131 1.85, C141 1.94, C134 1.94", "C148": "H151 1.09, H150 1.10, C149 1.54, Hf112 2.13"}, "bader_charges_e": {"Hf112": 2.63, "F131": -0.83, "Al133": 2.44, "C148": -0.47}, "gap_eV": {"r²SCAN+rVV10": 2.52, "HSE06-D3(BJ)": 3.45}, "dipole_e_Å": 0.61, "other_bonds_since_the_reactants": "F126–Al133 formed, and O86–Hf112, O89–Hf112, F102–Hf112, Hf106–F125, Hf107–F124, Hf108–F126 and Hf112–F116 parted"}, {"state": "the surface after the step", "is": "a minimum", "lengths_Å": {"C148–Hf112": 2.2}, "bonded_neighbours_Å": {"Hf112": "O109 2.01, O89 2.19, O86 2.26, F102 2.18, F119 2.21, F122 2.31, F116 2.34, C148 2.20", "C148": "H150 1.09, H151 1.11, C149 1.53, Hf112 2.20"}, "bader_charges_e": {"Hf112": 2.65, "C148": -0.45}, "gap_eV": {"r²SCAN+rVV10": 2.52, "HSE06-D3(BJ)": 3.44}, "band_edges_from_the_vacuum_eV": {"r²SCAN+rVV10": {"highest_filled": -6.85, "lowest_empty": -4.33}, "HSE06-D3(BJ)": {"highest_filled": -7.46, "lowest_empty": -4.03}}, "dipole_e_Å": 0.13, "other_bonds_since_the_reactants": "Hf106–F125 parted"}, {"state": "the leaving gas", "is": "a molecule of AlC₄H₁₀F", "lengths_Å": {"Al133–F131": 1.66}, "stiff_vibrations_per_cm": [1430, 1433, 2991, 2996, 3014, 3028], "bonded_neighbours_Å": {"F131": "Al133 1.66", "Al133": "F131 1.66, C134 1.95, C141 1.95"}, "bader_charges_e": {"F131": -0.89, "Al133": 2.39}, "homo_lumo_gap_eV": {"r²SCAN+rVV10": 5.49, "HSE06-D3(BJ)": 6.04}}]}, "structures": {"about": "Positions in Å of the reacting groups and the atoms that hold them, with the vacuum along +z. The minima and saddles are r²SCAN+rVV10's. The slab is periodic in its plane, so two bonded atoms may be printed a cell apart.", "the path's start": "Hf112 -1.42 3.29 14.98; F126 0.18 6.54 16.01; F131 -1.00 3.93 16.79; Al133 -1.23 3.32 18.66; C134 -2.63 4.64 19.12; C135 -2.22 6.10 18.90; H136 -2.94 4.51 20.17; H137 -3.54 4.42 18.54; H138 -1.92 6.28 17.87; H139 -1.35 6.37 19.52; H140 -3.02 6.81 19.13; C141 0.60 3.55 19.34; C142 1.60 2.46 18.93; H143 0.57 3.61 20.44; H144 0.98 4.53 19.03; H145 1.70 2.39 17.84; H146 1.29 1.47 19.27; H147 2.61 2.62 19.33; C148 -1.76 1.44 18.25; C149 -1.91 0.61 19.54; H150 -0.98 0.98 17.63; H151 -2.70 1.39 17.69; H152 -2.71 1.00 20.17; H153 -0.99 0.63 20.14; H154 -2.14 -0.44 19.35", "the saddle": "Hf112 -1.42 3.27 15.34; F126 0.24 6.69 15.98; F131 -0.70 4.54 16.86; Al133 -1.25 4.34 18.54; C134 -2.63 5.71 18.72; C135 -2.05 7.13 18.64; H136 -3.15 5.59 19.68; H137 -3.41 5.59 17.96; H138 -1.51 7.31 17.70; H139 -1.32 7.32 19.44; H140 -2.82 7.90 18.71; C141 0.16 3.95 19.82; C142 1.26 2.95 19.45; H143 -0.29 3.68 20.78; H144 0.61 4.94 20.00; H145 1.70 3.17 18.47; H146 0.88 1.93 19.41; H147 2.08 2.96 20.18; C148 -1.58 2.16 17.41; C149 -2.72 2.26 18.44; H150 -0.60 2.29 17.91; H151 -1.51 1.10 17.16; H152 -3.65 1.87 18.02; H153 -3.03 3.27 18.77; H154 -2.49 1.70 19.35", "the path's end": "Hf112 -1.52 2.84 16.40; F126 -0.36 6.88 16.49; F131 -0.90 4.50 17.36; Al133 -0.54 6.15 18.14; C134 -2.25 6.81 18.78; C135 -2.24 8.34 18.96; H136 -2.53 6.34 19.73; H137 -3.06 6.54 18.08; H138 -1.96 8.86 18.04; H139 -1.52 8.65 19.72; H140 -3.21 8.73 19.25; C141 1.15 5.96 19.07; C142 1.41 4.52 19.54; H143 1.17 6.64 19.93; H144 1.98 6.28 18.43; H145 1.50 3.83 18.70; H146 0.60 4.15 20.19; H147 2.34 4.43 20.12; C148 -1.79 1.78 18.23; C149 -2.84 2.48 19.10; H150 -0.79 1.80 18.70; H151 -2.03 0.73 18.06; H152 -3.84 2.34 18.68; H153 -2.67 3.55 19.20; H154 -2.85 2.06 20.11", "the deeper bound state": "O86 -0.27 2.46 13.32; O89 -3.05 3.62 13.58; F102 -0.01 4.85 14.32; Hf105 -1.10 6.97 14.73; O109 -2.29 1.56 14.97; Hf112 -1.38 3.33 15.01; F116 -2.25 5.32 15.20; F119 0.41 2.27 15.67; F122 -3.86 3.60 15.80; F128 -3.98 8.42 16.33; F131 -1.85 7.19 16.69; Al133 -3.14 7.76 17.84; C134 -4.05 6.20 18.56; C135 -3.38 5.73 19.87; H136 -4.10 5.37 17.85; H137 -5.09 6.46 18.76; H138 -2.35 5.39 19.70; H139 -3.91 4.89 20.32; H140 -3.33 6.52 20.61; C141 -2.36 9.20 18.88; C142 -0.91 8.90 19.29; H143 -2.97 9.35 19.78; H144 -2.40 10.16 18.35; H145 -0.25 8.78 18.42; H146 -0.83 7.97 19.87; H147 -0.48 9.70 19.90; C148 -1.28 3.63 17.19; C149 -1.47 2.38 18.06; H150 -2.03 4.38 17.47; H151 -0.29 4.07 17.39; H152 -0.74 1.60 17.83; H153 -2.46 1.94 17.92; H154 -1.37 2.61 19.12"}, "notes_on_the_results": {"doubts": ["In the adsorbed complex, from which the barrier counts, F131 has swung 2.7 Å aside to bridge to Hf104, and a C₂H₅ already bridges to the reacting atom, with its Al–C bond 16% longer than in the gas. The barrier includes undoing both. No path straight on from that complex was calculated, so the exchange may be easier. "]}, "run_times": ["search for a molecule's low forms with the learned potential OrbMol-v2, 2 runs (16 to 22 atoms): 86 to 101 s each on 8 vCPUs (AMD EPYC).", "search for the step's paths with the learned potential PET-MAD and D3(BJ) (154 atoms): 20,437 s on 16 vCPUs (AMD EPYC).", "r²SCAN+rVV10 relaxation, with the learned potential PET-MAD choosing the steps, 15 runs (132 to 154 atoms): 49 to 1,067 s each on 16 vCPUs (AMD EPYC, AMD EPYC 9755, Intel Xeon).", "r²SCAN+rVV10 single point, with a search for lower electronic states, 18 runs (132 to 154 atoms): 139 to 1,342 s each on 16 vCPUs (AMD EPYC, AMD EPYC 9755, Intel Xeon).", "r²SCAN+rVV10 relaxation of a molecule in the DFT code, with the learned potential PET-MAD choosing the steps, 3 runs (16 to 22 atoms): 40 to 115 s each on 8 vCPUs (AMD EPYC, Intel Xeon).", "r²SCAN+rVV10 single point of a molecule in the DFT code, with a search for lower electronic states, 5 runs (16 to 22 atoms): 48 to 114 s each on 8 vCPUs (AMD EPYC, Intel Xeon).", "r²SCAN+rVV10 search for saddles and their ends in the DFT code, with the learned potential PET-MAD choosing the steps (154 atoms): 7,070 s on 16 vCPUs (AMD EPYC).", "rev-vdW-DF2 single point of a molecule in the DFT code, with a search for lower electronic states, 4 runs (16 to 22 atoms): 55 to 99 s each on 8 vCPUs (AMD EPYC, Intel Xeon).", "RPBE single point of a molecule in the DFT code, with a search for lower electronic states, 4 runs (16 to 22 atoms): 22 to 29 s each on 8 vCPUs (AMD EPYC, Intel Xeon).", "HSE06-D3(BJ) single point of a molecule in the DFT code, with a search for lower electronic states (22 atoms): 39 s on 16 vCPUs (AMD EPYC).", "HSE06-D3(BJ) single point of a molecule in the DFT code, with a search for lower electronic states (16 atoms): 125 s on 8 vCPUs (Intel Xeon).", "rev-vdW-DF2 single point, with a search for lower electronic states, 4 runs (132 to 154 atoms): 74 to 182 s each on 16 vCPUs (AMD EPYC, AMD EPYC 9755).", "RPBE single point, with a search for lower electronic states, 4 runs (132 to 154 atoms): 55 to 194 s each on 16 vCPUs (AMD EPYC, AMD EPYC 9755).", "HSE06-D3(BJ) single point, with a search for lower electronic states, 2 runs (132 to 138 atoms): 24 to 29 s each on one H200.", "rev-vdW-DF2 single points on 4 structures in the DFT code, with a search for lower electronic states (154 atoms): 627 s on 16 vCPUs (Intel Xeon).", "RPBE single points on 4 structures in the DFT code, with a search for lower electronic states (154 atoms): 487 s on 16 vCPUs (Intel Xeon).", "HSE06-D3(BJ) single points on 4 structures in the DFT code, with a search for lower electronic states (154 atoms): 5,412 s on 16 vCPUs (Intel Xeon).", "r²SCAN+rVV10 force constants by finite differences in the DFT code, 6 runs (132 to 154 atoms): 190 to 3,227 s each on 16 vCPUs (AMD EPYC, AMD EPYC 9755, Intel Xeon).", "r²SCAN+rVV10 force constants by finite differences in the DFT code, 2 runs (16 to 22 atoms): 828 to 2,441 s each on 8 vCPUs (Intel Xeon).", "search for bound states with the learned potential PET-MAD and D3(BJ) (154 atoms): 464 s on 16 vCPUs (AMD EPYC).", "HSE06-D3(BJ) single point, with a search for lower electronic states, 2 runs (154 atoms): 34 to 37 s each on one H100.", "ωB97M-V single point, with a search for lower electronic states (154 atoms): 72 s on one H100.", "ωB97M-V single point, with a search for lower electronic states, 2 runs (132 to 138 atoms): 54 to 71 s each on one H200.", "search for low forms with the learned potential PET-MAD and D3(BJ) (138 atoms): 1,859 s on 16 vCPUs (Intel Xeon).", "r²SCAN+rVV10 relaxation of a molecule in the DFT code, with the learned potential OrbMol-v2 choosing the steps, 2 runs (16 to 22 atoms): 45 to 56 s each on 16 vCPUs (AMD EPYC).", "HSE06-D3(BJ) single point of a molecule in the DFT code, with a search for lower electronic states, 2 runs (16 to 22 atoms): 11 to 19 s each on one H200.", "ωB97M-V single point of a molecule in the DFT code, with a search for lower electronic states, 2 runs (16 to 22 atoms): 24 to 29 s each on one H200."]}